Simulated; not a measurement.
{"formula": "Bi2Ga4O9", "space_group": "Pbam", "property": "the elastic constants, and the bulk, shear and Young's moduli", "method": {"name": "small strains, starting from the crystal as relaxed in BLYP", "program": "our DFT code", "run_in": "BLYP", "as_run": ["Our DFT code strained the relaxed crystal, in BLYP."], "in_general": "The cell is strained slightly along each independent direction, its atoms are relaxed, and the elastic constants are read from the stresses, in the ground state's own method and magnetic order. The moduli are Hill's means for a dense polycrystal at 0 K. They say how a perfect crystal gives at first, and nothing of when it yields or breaks. Our DFT code, VASP or ABINIT gives the forces and stresses, and our own scripts fit the constants to them. Outside our DFT code they also relax the atoms, and they correct VASP's stress for its cutoff."}, "notes": ["Our DFT code strained the relaxed crystal, in BLYP."], "values": {"bulk_modulus_in_GPa": 81, "shear_modulus_in_GPa": 47, "Young's_modulus_in_GPa": 119}, "structure": {"cell": {"a": 8.167, "b": 8.586, "c": 6.066}, "sites": [["Bi", "4g", 0.1837, 0.3208, 0], ["Ga", "4e", 0, 0, 0.2599], ["Ga", "4h", 0.1481, 0.6594, 0.5], ["O", "2d", 0, 0.5, 0.5], ["O", "4g", 0.1476, 0.0625, 0], ["O", "4h", 0.135, 0.0863, 0.5], ["O", "8i", 0.1247, 0.7882, 0.2457]], "relaxed_in": "BLYP", "starting_structure": "a measured one from the Crystallography Open Database"}, "notes_on_the_results": {"notes": ["Elastic constants in GPa (atoms relaxed under strains of about 1%, x along a and y in the plane of a and b): C₁₁ = 120, C₁₂ = 56.3, C₁₃ = 43.0, C₂₂ = 128, C₂₃ = 53.1, C₃₃ = 181, C₄₄ = 55.1, C₅₅ = 35.2, C₆₆ = 64.0.", "A polycrystal, by Hill's mean: bulk modulus 80.6 GPa, shear modulus 47.5 GPa, Young's modulus 119 GPa, Poisson's ratio 0.25."]}, "run_times": {"this_calculation": ["Our DFT code, BLYP relaxation in a fixed cell for the elastic constants, 7 runs (30 atoms, 54 k-points): from 12 s (1 step) to 75 s (5 steps) on 16 vCPUs, summing to 3.8 min."]}}